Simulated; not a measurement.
{"material": "Pt₃Pb on 3C-SiC(001)", "family": "contacts to silicon carbide", "design": {"semiconductor": "3C-SiC", "face": "(001)", "contact": "Pt3Pb"}, "name": "Pt₃Pb on 3C-SiC(001)", "semiconductor": "3C-SiC", "semiconductor_face": "(001)", "contact": "Pt3Pb", "contact_structure": "relaxed from COD 1523554", "contact_space_group": "Pm-3m", "spin": "none, so any magnetic order is left out", "terminating_element": null, "segregated_element": null, "method": "Periodic cells of alternating semiconductor and contact, each with two interfaces and its own orientation of the contact, which takes the strain. The learned potential PET-MAD chose each cell's endings and arrangement. Our DFT code then relaxed all but the semiconductor's middle in r²SCAN (PAW, 480 eV). A barrier joins r²SCAN's Fermi level to the bulk's HSE06 band edges through the electrostatic potential in that middle, with spin–orbit coupling in the valence edge. It and the interface energy are means of the cell's two interfaces. The interface energy is against the bulk semiconductor and the strained contact, whose strain energy is the learned potential's, at the chemical potentials given, which are in the middle of any range that is left free, and against the pure element for any added atoms. That with no reservoir has each cell at the potentials that favour it least, of those that the two crystals allow. A relaxation has settled once its forces are under 0.12 eV/Å and the next step promises under 0.03 eV, or once they are under 0.35 eV/Å and two steps have gained under 0.03 eV.", "check_against_measurements": {"summary": "This method failed its comparison with measurements on such contacts. Against 8 published barriers of cleanly laid or reacted contacts on bare 6H-SiC, it was 0.39 eV off (root mean square), and 0.18 eV too high on average. Seven more, on oxygen-covered 3C-SiC, were 0.71 eV too low. Over all 15, the difference between two contacts was 0.51 eV off, which is worse than the 0.41 eV of predicting none, and had the right sign in only 12 of 23 pairs that differ by 0.2 eV or more. Most compounds, and interface energies, are unchecked. The calculated gaps are 0.11 to 0.14 eV under the measured ones in Hara's thesis (Kyoto University). So these values are this method's, and aren't known to be a real contact's.", "properties": {}}, "notes": ["every interface is clean and at 0 K; the search lets the outer 3 to 4 Å of each crystal mix, which for a reactive metal can take up most or all of the contact, as that may be only 11 Å thick", "the search is short and can miss the lowest arrangement, and the barriers have no image lowering or band bending", "the k-mesh is shifted to leave out the zone's centre, so states at a band's very edge aren't sampled; a negative barrier means that the Fermi level lies in the band, and its size is rough", "VASP supplied the band edges' small steps from the k-mesh to the true extrema, and the spin–orbit shift"], "caution": "Some of these results are doubtful; see the notes after them.", "electron_barrier_eV": 0.63, "hole_barrier_eV": 1.59, "hse06_band_gap_eV": 2.22, "interface_energy_J_per_m2": -0.39, "interface_energy_with_no_reservoir_J_per_m2": 0.02, "values_are": "means over the cells", "cells_without_a_result": 0, "barrier_standard_error_eV": 0.19, "barrier_standard_error_is": "from the 0.27 eV by which such a contact's cells usually scatter", "chemical_potentials_against_the_elements_eV": {"Si": -0.36, "C": -0.36, "Pt": -0.08, "Pb": -0.24}, "cells": [{"contact_face": "(100)", "contact_strains_percent": [6.4, 6.4], "area_angstrom2": 37.9, "formula": "C40Pb6Pt22Si45", "electron_barrier_eV": 0.59, "hole_barrier_eV": 1.63, "interface_energy_J_per_m2": -0.41, "rough_electron_barriers_at_the_semiconductors_upper_and_lower_faces_from_the_field_in_its_middle_eV": [0.46, 0.72], "k_mesh": [4, 4, 1], "largest_force_eV_per_angstrom": 0.077, "relaxation_settled": true, "thickest_mixed_layer_angstrom": 0.7, "contact_atoms": 28, "contact_atoms_over_3.6_angstrom_from_the_semiconductors": 17, "structure_from_the_learned_potential": {"lattice_angstrom": [[6.157, 0.0, 0.0], [0.0, 6.157, 0.0], [-1.553, -1.564, 37.217]], "species": ["Pt", "Pt", "Pb", "Pb", "Pt", "Pt", "Pt", "Pt", "Si", "Si", "Si", "Si", "C", "C", "C", "C", "Si", "Si", "Si", "Si", "C", "C", "C", "C", "Si", "Si", "Si", "Si", "C", "C", "C", "C", "Si", "Si", "Si", "Si", "C", "C", "C", "C", "Si", "Si", "Si", "Si", "C", "C", "C", "C", "Si", "Si", "Si", "Si", "C", "C", "C", "C", "Si", "Si", "Si", "Si", "C", "C", "C", "C", "Si", "Si", "Si", "Si", "C", "C", "C", "C", "Si", "Si", "Si", "Si", "C", "C", "C", "C", "Si", "Si", "Si", "Si", "C", "C", "C", "C", "Si", "Si", "Si", "Si", "Pt", "Pt", "Pt", "Pt", "Si", "Pt", "Pb", "Pb", "Pt", "Pt", "Pt", "Pt", "Pt", "Pt", "Pb", "Pt", "Pb", "Pt", "Pt", "Pt", "Pt"], "cartesian_positions_angstrom": [[4.619, 0.004, -14.045], [1.545, 3.081, -14.196], [1.545, 0.011, -14.075], [4.62, 3.087, -14.102], [3.069, 4.596, -12.095], [6.165, 1.571, -12.095], [6.168, 4.596, -12.097], [3.071, 1.573, -12.095], [4.617, 4.637, -10.376], [1.538, 1.566, -10.362], [4.617, 1.531, -10.374], [1.538, 4.603, -10.361], [4.618, 3.084, -9.271], [1.539, 0.005, -9.271], [4.618, 0.005, -9.259], [1.539, 3.084, -9.242], [6.152, 3.083, -8.169], [3.084, 3.082, -8.17], [0.002, 0.004, -8.173], [3.077, 0.003, -8.174], [-0.001, 4.622, -7.082], [3.079, 4.621, -7.082], [6.157, 1.542, -7.083], [3.08, 1.541, -7.084], [1.54, 1.541, -5.991], [1.54, 4.62, -5.99], [4.618, 4.621, -5.989], [4.618, 1.54, -5.99], [1.539, 0.002, -4.9], [1.539, 3.08, -4.901], [4.618, 0.002, -4.899], [4.618, 3.08, -4.901], [3.079, 3.079, -3.81], [3.079, 0.0, -3.81], [6.157, 3.079, -3.81], [6.157, 0.0, -3.81], [3.079, 4.618, -2.721], [3.079, 1.539, -2.721], [6.157, 4.618, -2.721], [6.157, 1.539, -2.721], [4.618, 1.539, -1.633], [4.618, 4.618, -1.633], [1.539, 1.539, -1.633], [1.539, 4.618, -1.633], [4.618, 3.079, -0.544], [4.618, 0.0, -0.544], [1.539, 3.079, -0.544], [1.539, 0.0, -0.544], [0.0, 0.0, 0.544], [0.0, 3.079, 0.544], [3.079, 0.0, 0.544], [3.079, 3.079, 0.544], [0.0, 1.539, 1.633], [0.0, 4.618, 1.633], [3.079, 1.539, 1.633], [3.079, 4.618, 1.633], [1.539, 4.618, 2.721], [1.539, 1.539, 2.721], [4.618, 4.618, 2.721], [4.618, 1.539, 2.721], [1.539, 0.0, 3.81], [1.539, 3.079, 3.81], [4.618, 0.0, 3.81], [4.618, 3.079, 3.81], [3.079, 3.076, 4.896], [3.079, -0.001, 4.896], [6.157, 3.076, 4.899], [6.157, -0.002, 4.899], [3.079, 4.615, 5.986], [0.0, 4.616, 5.992], [3.079, 1.537, 5.99], [0.0, 1.537, 5.996], [1.543, 4.614, 7.073], [4.615, 4.614, 7.073], [1.544, 1.535, 7.079], [4.615, 1.535, 7.079], [1.545, 6.149, 8.175], [1.543, 3.079, 8.174], [4.614, 6.149, 8.174], [4.614, 3.078, 8.174], [0.001, 6.145, 9.246], [0.0, 3.079, 9.247], [3.08, 6.139, 9.266], [3.079, 3.083, 9.264], [0.001, 1.533, 10.322], [0.001, 4.612, 10.347], [3.08, 1.533, 10.352], [3.079, 4.61, 10.391], [4.621, 1.533, 11.422], [1.54, 1.532, 11.421], [4.641, 4.612, 11.471], [1.519, 4.612, 11.472], [4.77, 3.017, 13.195], [4.77, 0.048, 13.197], [1.38, 3.014, 13.196], [1.38, 0.049, 13.196], [3.074, 4.61, 13.886], [6.157, 1.526, 15.323], [3.072, 1.528, 15.466], [6.152, 4.609, 15.55], [3.067, 4.599, 16.171], [1.392, 0.133, 17.48], [1.388, 2.917, 17.484], [4.752, 2.916, 17.474], [4.747, 0.129, 17.475], [3.073, 4.598, 19.205], [6.145, 4.604, 19.35], [6.143, 1.521, 19.519], [3.073, 1.527, 19.351], [1.588, -0.078, 21.241], [1.579, 3.118, 21.246], [4.558, 3.121, 21.25], [4.549, -0.077, 21.25]]}, "structure_relaxed_in_r2scan": {"lattice_angstrom": [[6.157, 0.0, 0.0], [0.0, 6.157, 0.0], [-1.553, -1.557, 37.206]], "species": ["Pt", "Pt", "Pb", "Pb", "Pt", "Pt", "Pt", "Pt", "Si", "Si", "Si", "Si", "C", "C", "C", "C", "Si", "Si", "Si", "Si", "C", "C", "C", "C", "Si", "Si", "Si", "Si", "C", "C", "C", "C", "Si", "Si", "Si", "Si", "C", "C", "C", "C", "Si", "Si", "Si", "Si", "C", "C", "C", "C", "Si", "Si", "Si", "Si", "C", "C", "C", "C", "Si", "Si", "Si", "Si", "C", "C", "C", "C", "Si", "Si", "Si", "Si", "C", "C", "C", "C", "Si", "Si", "Si", "Si", "C", "C", "C", "C", "Si", "Si", "Si", "Si", "C", "C", "C", "C", "Si", "Si", "Si", "Si", "Pt", "Pt", "Pt", "Pt", "Si", "Pt", "Pb", "Pb", "Pt", "Pt", "Pt", "Pt", "Pt", "Pt", "Pb", "Pt", "Pb", "Pt", "Pt", "Pt", "Pt"], "cartesian_positions_angstrom": [[4.618, 0.001, -14.078], [1.545, 3.08, -14.239], [1.543, 0.004, -13.989], [4.619, 3.081, -14.13], [3.049, 4.553, -12.11], [6.186, 1.608, -12.111], [6.186, 4.555, -12.111], [3.049, 1.611, -12.11], [4.618, 4.624, -10.384], [1.539, 1.555, -10.347], [4.618, 1.537, -10.384], [1.539, 4.605, -10.347], [4.618, 3.08, -9.268], [1.539, 0.001, -9.272], [4.618, 0.002, -9.28], [1.539, 3.08, -9.242], [6.15, 3.08, -8.172], [3.086, 3.08, -8.172], [-0.004, 0.001, -8.182], [3.083, 0.001, -8.182], [-0.002, 4.622, -7.084], [3.08, 4.622, -7.084], [6.155, 1.537, -7.084], [3.08, 1.538, -7.084], [1.539, 1.538, -5.995], [1.539, 4.62, -5.995], [4.618, 4.621, -5.992], [4.618, 1.537, -5.992], [1.539, 0.0, -4.9], [1.539, 3.079, -4.902], [4.618, 0.0, -4.897], [4.618, 3.079, -4.901], [3.079, 3.079, -3.81], [3.079, 0.0, -3.81], [6.157, 3.079, -3.81], [6.157, 0.0, -3.81], [3.079, 4.618, -2.721], [3.079, 1.539, -2.721], [6.157, 4.618, -2.721], [6.157, 1.539, -2.721], [4.618, 1.539, -1.633], [4.618, 4.618, -1.633], [1.539, 1.539, -1.633], [1.539, 4.618, -1.633], [4.618, 3.079, -0.544], [4.618, 0.0, -0.544], [1.539, 3.079, -0.544], [1.539, 0.0, -0.544], [0.0, 0.0, 0.544], [0.0, 3.079, 0.544], [3.079, 0.0, 0.544], [3.079, 3.079, 0.544], [0.0, 1.539, 1.633], [0.0, 4.618, 1.633], [3.079, 1.539, 1.633], [3.079, 4.618, 1.633], [1.539, 4.618, 2.721], [1.539, 1.539, 2.721], [4.618, 4.618, 2.721], [4.618, 1.539, 2.721], [1.539, 0.0, 3.81], [1.539, 3.079, 3.81], [4.618, 0.0, 3.81], [4.618, 3.079, 3.81], [3.079, 3.078, 4.898], [3.079, 0.0, 4.898], [6.157, 3.077, 4.901], [6.157, 0.001, 4.901], [3.079, 4.617, 5.989], [-0.0, 4.618, 5.995], [3.079, 1.539, 5.993], [0.0, 1.538, 6.0], [1.543, 4.617, 7.08], [4.614, 4.617, 7.081], [1.544, 1.539, 7.087], [4.614, 1.538, 7.087], [1.546, 6.152, 8.177], [1.546, 3.082, 8.178], [4.612, 6.152, 8.178], [4.611, 3.082, 8.178], [0.001, 6.149, 9.255], [0.0, 3.083, 9.254], [3.079, 6.143, 9.279], [3.079, 3.089, 9.28], [-0.0, 1.537, 10.328], [0.001, 4.616, 10.35], [3.079, 1.537, 10.362], [3.08, 4.616, 10.402], [4.619, 1.537, 11.433], [1.538, 1.537, 11.432], [4.643, 4.616, 11.492], [1.516, 4.616, 11.492], [4.788, 3.007, 13.217], [4.789, 0.067, 13.217], [1.375, 3.006, 13.216], [1.374, 0.067, 13.216], [3.081, 4.615, 13.881], [6.148, 1.529, 15.401], [3.07, 1.53, 15.436], [6.149, 4.609, 15.575], [3.063, 4.604, 16.134], [1.424, 0.122, 17.509], [1.422, 2.931, 17.509], [4.71, 2.933, 17.504], [4.708, 0.12, 17.504], [3.07, 4.603, 19.207], [6.144, 4.604, 19.314], [6.143, 1.525, 19.522], [3.07, 1.526, 19.375], [1.558, -0.085, 21.225], [1.556, 3.133, 21.226], [4.581, 3.133, 21.232], [4.58, -0.084, 21.232]]}}, {"contact_face": "(100)", "contact_strains_percent": [-4.9, -4.9], "area_angstrom2": 75.8, "formula": "C80Pb15Pt51Si89", "electron_barrier_eV": 0.68, "hole_barrier_eV": 1.54, "interface_energy_J_per_m2": -0.38, "rough_electron_barriers_at_the_semiconductors_upper_and_lower_faces_from_the_field_in_its_middle_eV": [0.58, 0.78], "k_mesh": [4, 4, 1], "largest_force_eV_per_angstrom": 0.08, "relaxation_settled": true, "thickest_mixed_layer_angstrom": 0.7, "contact_atoms": 66, "contact_atoms_over_3.6_angstrom_from_the_semiconductors": 46, "structure_from_the_learned_potential": {"lattice_angstrom": [[6.157, 6.157, 0.0], [-6.157, 6.157, 0.0], [1.107, 3.208, 39.213]], "species": ["Pt", "Pt", "Pt", "Pt", "Pb", "Pb", "Pb", "Pb", "Pt", "Pb", "Pt", "Pt", "Pt", "Pt", "Pt", "Pt", "Pt", "Pt", "Si", "Si", "Si", "Si", "Si", "Si", "Si", "Si", "C", "C", "C", "C", "C", "C", "C", "C", "Si", "Si", "Si", "Si", "Si", "Si", "Si", "Si", "C", "C", "C", "C", "C", "C", "C", "C", "Si", "Si", "Si", "Si", "Si", "Si", "Si", "Si", "C", "C", "C", "C", "C", "C", "C", "C", "Si", "Si", "Si", "Si", "Si", "Si", "Si", "Si", "C", "C", "C", "C", "C", "C", "C", "C", "Si", "Si", "Si", "Si", "Si", "Si", "Si", "Si", "C", "C", "C", "C", "C", "C", "C", "C", "Si", "Si", "Si", "Si", "Si", "Si", "Si", "Si", "C", "C", "C", "C", "C", "C", "C", "C", "Si", "Si", "Si", "Si", "Si", "Si", "Si", "Si", "C", "C", "C", "C", "C", "C", "C", "C", "Si", "Si", "Si", "Si", "Si", "Si", "Si", "Si", "C", "C", "C", "C", "C", "C", "C", "C", "Si", "Si", "Si", "Si", "Si", "Si", "Si", "Si", "C", "C", "C", "C", "C", "C", "C", "C", "Si", "Si", "Si", "Si", "Si", "Si", "Si", "Si", "C", "C", "C", "C", "C", "C", "C", "C", "Si", "Si", "Si", "Si", "Si", "Si", "Si", "Si", "Pt", "Pt", "Pt", "Pt", "Pt", "Pt", "Pt", "Pt", "Si", "Pt", "Pt", "Pb", "Pb", "Pb", "Pt", "Pt", "Pb", "Pt", "Pb", "Pt", "Pt", "Pt", "Pt", "Pt", "Pt", "Pt", "Pt", "Pt", "Pt", "Pt", "Pb", "Pt", "Pb", "Pt", "Pb", "Pt", "Pb", "Pt", "Pb", "Pt", "Pt", "Pt", "Pt", "Pt", "Pt", "Pt", "Pt", "Pt", "Pt"], "cartesian_positions_angstrom": [[-2.82, 5.616, -14.829], [-0.458, 0.656, -14.831], [0.871, 4.383, -14.878], [2.043, 8.021, -14.84], [0.898, 10.493, -14.516], [-4.173, 8.073, -14.47], [3.294, 5.677, -14.219], [-0.403, 6.717, -14.243], [-1.645, 9.269, -14.676], [-1.617, 3.138, -14.244], [3.04, 7.874, -12.13], [0.04, 4.45, -12.13], [-0.042, 1.48, -12.084], [-3.064, 4.697, -12.085], [0.045, 8.181, -12.04], [-3.034, 7.491, -12.026], [3.072, 4.126, -12.04], [-0.046, 10.984, -11.999], [-1.502, 4.613, -10.394], [4.575, 7.715, -10.383], [-4.598, 4.644, -10.366], [-4.64, 7.682, -10.38], [1.565, 7.739, -10.371], [-1.489, 7.727, -10.36], [4.564, 4.606, -10.34], [1.523, 4.584, -10.382], [-1.541, 3.087, -9.26], [1.545, 9.263, -9.248], [1.532, 3.061, -9.255], [-1.512, 6.163, -9.28], [4.588, 6.168, -9.269], [-4.62, 6.166, -9.246], [1.54, 6.161, -9.306], [-1.542, 9.24, -9.228], [-3.073, 3.091, -8.168], [-0.006, 3.075, -8.172], [-3.066, 6.164, -8.18], [-0.012, 12.319, -8.177], [0.006, 9.245, -8.158], [3.068, 3.075, -8.16], [3.064, 6.165, -8.177], [0.011, 6.159, -8.183], [-3.072, 4.628, -7.083], [-0.009, 1.539, -7.082], [0.004, 4.621, -7.089], [3.072, 7.702, -7.085], [-0.004, 10.784, -7.08], [-3.076, 7.695, -7.079], [0.006, 7.695, -7.085], [3.069, 4.625, -7.085], [-4.616, 4.625, -5.992], [1.536, 1.538, -5.992], [1.537, 4.62, -5.989], [-1.535, 4.622, -5.992], [1.539, 7.699, -5.988], [-1.544, 10.779, -5.991], [-1.544, 1.54, -5.99], [-1.536, 7.696, -5.991], [-1.54, 3.081, -4.902], [-1.538, 6.159, -4.9], [-4.618, 6.16, -4.9], [1.538, 3.079, -4.902], [1.539, 6.159, -4.9], [1.539, 9.24, -4.903], [-1.54, 9.237, -4.903], [4.616, 6.159, -4.9], [0.0, 0.0, -3.81], [0.0, 3.079, -3.81], [-3.079, 3.079, -3.81], [-3.079, 6.157, -3.81], [3.079, 3.079, -3.81], [3.079, 6.157, -3.81], [0.0, 6.157, -3.81], [0.0, 9.236, -3.81], [0.0, 1.539, -2.721], [0.0, 4.618, -2.721], [-3.079, 4.618, -2.721], [-3.079, 7.696, -2.721], [3.079, 4.618, -2.721], [3.079, 7.696, -2.721], [0.0, 7.696, -2.721], [0.0, 10.775, -2.721], [1.539, 10.775, -1.633], [1.539, 1.539, -1.633], [4.618, 7.696, -1.633], [-1.539, 4.618, -1.633], [-1.539, 7.696, -1.633], [4.618, 4.618, -1.633], [1.539, 4.618, -1.633], [1.539, 7.696, -1.633], [-4.618, 6.157, -0.544], [1.539, 3.079, -0.544], [-1.539, 3.079, -0.544], [-1.539, 6.157, -0.544], [-1.539, 9.236, -0.544], [4.618, 6.157, -0.544], [1.539, 6.157, -0.544], [1.539, 9.236, -0.544], [-3.079, 3.079, 0.544], [-3.079, 6.157, 0.544], [0.0, 0.0, 0.544], [0.0, 3.079, 0.544], [0.0, 6.157, 0.544], [0.0, 9.236, 0.544], [3.079, 3.079, 0.544], [3.079, 6.157, 0.544], [-3.079, 4.618, 1.633], [-3.079, 7.696, 1.633], [0.0, 1.539, 1.633], [0.0, 4.618, 1.633], [0.0, 7.696, 1.633], [0.0, 10.775, 1.633], [3.079, 4.618, 1.633], [3.079, 7.696, 1.633], [4.618, 7.696, 2.721], [-1.539, 4.618, 2.721], [-4.618, 4.618, 2.721], [1.539, 1.539, 2.721], [1.539, 4.618, 2.721], [1.539, 7.696, 2.721], [-1.539, 7.696, 2.721], [4.618, 4.618, 2.721], [-1.539, 3.079, 3.81], [-1.539, 6.157, 3.81], [-4.618, 6.157, 3.81], [1.539, 3.079, 3.81], [1.539, 6.157, 3.81], [1.539, 9.236, 3.81], [-1.539, 9.236, 3.81], [4.618, 6.157, 3.81], [0.001, -0.002, 4.899], [0.001, 3.076, 4.899], [-3.078, 3.077, 4.895], [-3.078, 6.153, 4.898], [3.079, 3.078, 4.897], [3.079, 6.155, 4.896], [0.0, 6.155, 4.9], [0.0, 9.235, 4.899], [3.079, 7.695, 5.984], [-3.078, 7.694, 5.986], [3.08, 4.618, 5.99], [-3.078, 4.613, 5.991], [-0.002, 1.537, 5.992], [0.003, 7.695, 5.991], [0.0, 4.615, 5.994], [0.001, 10.773, 5.995], [-4.615, 7.694, 7.075], [-1.541, 7.694, 7.072], [1.547, 7.693, 7.076], [4.612, 7.693, 7.075], [1.544, 4.62, 7.08], [4.616, 4.62, 7.08], [-1.541, 4.606, 7.08], [1.543, 10.764, 7.082], [1.54, 3.08, 8.169], [-1.538, 6.15, 8.163], [-4.62, 6.151, 8.167], [-1.54, 9.234, 8.166], [1.556, 6.163, 8.178], [4.606, 6.164, 8.175], [1.551, 9.22, 8.182], [-1.549, 3.063, 8.181], [0.008, 6.163, 9.238], [0.001, 9.22, 9.248], [-0.003, 3.062, 9.25], [-0.01, 0.006, 9.247], [-3.077, 6.15, 9.241], [3.082, 3.087, 9.253], [3.085, 6.167, 9.294], [3.081, 9.198, 9.292], [-0.024, 10.772, 10.306], [0.013, 4.619, 10.307], [-3.076, 7.692, 10.313], [-0.006, 7.684, 10.35], [0.003, 1.532, 10.357], [-3.074, 4.599, 10.353], [3.09, 4.626, 10.375], [3.083, 7.679, 10.455], [-1.502, 4.662, 11.403], [1.499, 10.815, 11.376], [-1.557, 7.727, 11.427], [1.568, 1.562, 11.426], [1.538, 4.574, 11.439], [-1.518, 10.733, 11.491], [1.487, 7.639, 11.547], [-1.485, 1.495, 11.567], [1.05, 9.369, 13.113], [-1.731, 6.182, 13.157], [-1.043, 3.23, 13.148], [1.053, 5.986, 13.196], [-4.541, 6.159, 13.147], [5.075, 6.035, 13.238], [-1.673, 9.165, 13.211], [1.63, 3.052, 13.169], [-3.088, 4.209, 13.83], [3.043, 7.66, 13.699], [0.579, 3.916, 15.78], [3.071, 5.188, 15.301], [1.827, 1.446, 15.613], [0.688, 9.884, 15.849], [-2.9, 5.205, 15.95], [-1.948, 8.897, 16.05], [-0.388, 6.582, 15.668], [5.616, 6.17, 16.067], [-1.833, 2.472, 15.974], [0.093, 8.167, 18.013], [1.387, 5.785, 17.683], [-1.089, 4.558, 18.004], [0.127, 2.038, 18.008], [3.776, 6.903, 18.083], [4.996, 4.468, 18.137], [2.488, 3.348, 18.065], [-2.397, 7.012, 18.054], [-4.809, 5.732, 18.055], [2.559, 9.434, 17.97], [1.935, 7.563, 20.186], [-0.491, 6.33, 20.137], [0.673, 3.847, 20.266], [-1.767, 2.646, 20.147], [5.639, 6.336, 20.308], [3.132, 5.102, 20.219], [-1.745, 8.804, 20.294], [1.935, 1.418, 20.22], [-2.964, 5.141, 20.248], [0.728, 10.04, 20.194], [0.104, 8.186, 22.366], [1.305, 5.72, 22.377], [-1.15, 4.479, 22.372], [0.062, 2.003, 22.448], [3.802, 6.953, 22.4], [5.03, 4.503, 22.428], [2.546, 3.252, 22.384], [-2.347, 6.948, 22.4], [-4.848, 5.713, 22.436], [2.563, 9.416, 22.335]]}, "structure_relaxed_in_r2scan": {"lattice_angstrom": [[6.157, 6.157, 0.0], [-6.157, 6.157, 0.0], [1.105, 3.223, 39.154]], "species": ["Pt", "Pt", "Pt", "Pt", "Pb", "Pb", "Pb", "Pb", "Pt", "Pb", "Pt", "Pt", "Pt", "Pt", "Pt", "Pt", "Pt", "Pt", "Si", "Si", "Si", "Si", "Si", "Si", "Si", "Si", "C", "C", "C", "C", "C", "C", "C", "C", "Si", "Si", "Si", "Si", "Si", "Si", "Si", "Si", "C", "C", "C", "C", "C", "C", "C", "C", "Si", "Si", "Si", "Si", "Si", "Si", "Si", "Si", "C", "C", "C", "C", "C", "C", "C", "C", "Si", "Si", "Si", "Si", "Si", "Si", "Si", "Si", "C", "C", "C", "C", "C", "C", "C", "C", "Si", "Si", "Si", "Si", "Si", "Si", "Si", "Si", "C", "C", "C", "C", "C", "C", "C", "C", "Si", "Si", "Si", "Si", "Si", "Si", "Si", "Si", "C", "C", "C", "C", "C", "C", "C", "C", "Si", "Si", "Si", "Si", "Si", "Si", "Si", "Si", "C", "C", "C", "C", "C", "C", "C", "C", "Si", "Si", "Si", "Si", "Si", "Si", "Si", "Si", "C", "C", "C", "C", "C", "C", "C", "C", "Si", "Si", "Si", "Si", "Si", "Si", "Si", "Si", "C", "C", "C", "C", "C", "C", "C", "C", "Si", "Si", "Si", "Si", "Si", "Si", "Si", "Si", "C", "C", "C", "C", "C", "C", "C", "C", "Si", "Si", "Si", "Si", "Si", "Si", "Si", "Si", "Pt", "Pt", "Pt", "Pt", "Pt", "Pt", "Pt", "Pt", "Si", "Pt", "Pt", "Pb", "Pb", "Pb", "Pt", "Pt", "Pb", "Pt", "Pb", "Pt", "Pt", "Pt", "Pt", "Pt", "Pt", "Pt", "Pt", "Pt", "Pt", "Pt", "Pb", "Pt", "Pb", "Pt", "Pb", "Pt", "Pb", "Pt", "Pb", "Pt", "Pt", "Pt", "Pt", "Pt", "Pt", "Pt", "Pt", "Pt", "Pt"], "cartesian_positions_angstrom": [[-2.77, 5.634, -14.774], [-0.469, 0.637, -14.786], [0.894, 4.391, -14.859], [2.072, 7.99, -14.826], [0.951, 10.483, -14.486], [-4.189, 8.069, -14.444], [3.301, 5.698, -14.036], [-0.352, 6.663, -14.075], [-1.623, 9.241, -14.559], [-1.599, 3.132, -14.185], [2.989, 7.94, -12.122], [0.084, 4.392, -12.123], [-0.024, 1.485, -12.077], [-3.085, 4.682, -12.081], [-0.046, 8.335, -12.032], [-3.012, 7.352, -12.03], [3.15, 3.96, -12.037], [-0.066, 11.107, -11.997], [-1.49, 4.606, -10.396], [4.559, 7.712, -10.386], [-4.608, 4.638, -10.352], [-4.626, 7.676, -10.369], [1.52, 7.74, -10.372], [-1.502, 7.722, -10.333], [4.563, 4.601, -10.319], [1.566, 4.57, -10.381], [-1.542, 3.082, -9.261], [1.537, 9.256, -9.241], [1.54, 3.055, -9.247], [-1.513, 6.153, -9.275], [4.586, 6.167, -9.266], [-4.619, 6.16, -9.237], [1.539, 6.156, -9.314], [-1.542, 9.237, -9.21], [-3.074, 3.09, -8.169], [-0.006, 3.069, -8.174], [-3.066, 6.159, -8.175], [-0.013, 12.316, -8.174], [0.007, 9.241, -8.148], [3.067, 3.073, -8.149], [3.061, 6.166, -8.177], [0.012, 6.15, -8.183], [-3.071, 4.625, -7.078], [-0.01, 1.536, -7.078], [0.006, 4.615, -7.086], [3.07, 7.701, -7.082], [-0.005, 10.782, -7.073], [-3.075, 7.691, -7.072], [0.008, 7.688, -7.08], [3.067, 4.626, -7.079], [-4.616, 4.623, -5.99], [1.536, 1.536, -5.99], [1.536, 4.619, -5.987], [-1.534, 4.619, -5.991], [1.54, 7.696, -5.987], [-1.546, 10.779, -5.989], [-1.545, 1.539, -5.99], [-1.535, 7.692, -5.989], [-1.539, 3.079, -4.9], [-1.537, 6.156, -4.897], [-4.618, 6.158, -4.897], [1.539, 3.078, -4.899], [1.539, 6.157, -4.896], [1.539, 9.238, -4.9], [-1.539, 9.236, -4.901], [4.615, 6.159, -4.897], [0.0, 0.0, -3.81], [0.0, 3.079, -3.81], [-3.079, 3.079, -3.81], [-3.079, 6.157, -3.81], [3.079, 3.079, -3.81], [3.079, 6.157, -3.81], [0.0, 6.157, -3.81], [0.0, 9.236, -3.81], [0.0, 1.539, -2.721], [0.0, 4.618, -2.721], [-3.079, 4.618, -2.721], [-3.079, 7.696, -2.721], [3.079, 4.618, -2.721], [3.079, 7.696, -2.721], [0.0, 7.696, -2.721], [0.0, 10.775, -2.721], [1.539, 10.775, -1.633], [1.539, 1.539, -1.633], [4.618, 7.696, -1.633], [-1.539, 4.618, -1.633], [-1.539, 7.696, -1.633], [4.618, 4.618, -1.633], [1.539, 4.618, -1.633], [1.539, 7.696, -1.633], [-4.618, 6.157, -0.544], [1.539, 3.079, -0.544], [-1.539, 3.079, -0.544], [-1.539, 6.157, -0.544], [-1.539, 9.236, -0.544], [4.618, 6.157, -0.544], [1.539, 6.157, -0.544], [1.539, 9.236, -0.544], [-3.079, 3.079, 0.544], [-3.079, 6.157, 0.544], [0.0, 0.0, 0.544], [0.0, 3.079, 0.544], [0.0, 6.157, 0.544], [0.0, 9.236, 0.544], [3.079, 3.079, 0.544], [3.079, 6.157, 0.544], [-3.079, 4.618, 1.633], [-3.079, 7.696, 1.633], [0.0, 1.539, 1.633], [0.0, 4.618, 1.633], [0.0, 7.696, 1.633], [0.0, 10.775, 1.633], [3.079, 4.618, 1.633], [3.079, 7.696, 1.633], [4.618, 7.696, 2.721], [-1.539, 4.618, 2.721], [-4.618, 4.618, 2.721], [1.539, 1.539, 2.721], [1.539, 4.618, 2.721], [1.539, 7.696, 2.721], [-1.539, 7.696, 2.721], [4.618, 4.618, 2.721], [-1.539, 3.079, 3.81], [-1.539, 6.157, 3.81], [-4.618, 6.157, 3.81], [1.539, 3.079, 3.81], [1.539, 6.157, 3.81], [1.539, 9.236, 3.81], [-1.539, 9.236, 3.81], [4.618, 6.157, 3.81], [0.0, -0.002, 4.901], [0.0, 3.078, 4.9], [-3.08, 3.078, 4.896], [-3.08, 6.154, 4.899], [3.078, 3.079, 4.898], [3.078, 6.156, 4.897], [-0.001, 6.156, 4.901], [-0.0, 9.235, 4.9], [3.076, 7.697, 5.982], [-3.08, 7.695, 5.986], [3.078, 4.617, 5.989], [-3.081, 4.613, 5.99], [-0.002, 1.538, 5.991], [0.001, 7.695, 5.992], [-0.001, 4.615, 5.994], [-0.001, 10.772, 5.995], [-4.617, 7.693, 7.076], [-1.542, 7.693, 7.074], [1.544, 7.694, 7.078], [4.608, 7.694, 7.074], [1.542, 4.619, 7.081], [4.614, 4.618, 7.082], [-1.545, 4.608, 7.081], [1.54, 10.765, 7.085], [1.539, 3.077, 8.166], [-1.54, 6.15, 8.16], [-4.622, 6.15, 8.166], [-1.538, 9.231, 8.167], [1.552, 6.163, 8.173], [4.6, 6.165, 8.167], [1.545, 9.221, 8.182], [-1.557, 3.064, 8.177], [0.007, 6.164, 9.239], [0.001, 9.218, 9.261], [-0.011, 3.061, 9.243], [-0.019, 0.007, 9.24], [-3.077, 6.152, 9.244], [3.082, 3.079, 9.252], [3.08, 6.165, 9.291], [3.072, 9.202, 9.297], [-0.032, 10.778, 10.302], [0.011, 4.618, 10.296], [-3.077, 7.687, 10.313], [-0.005, 7.676, 10.361], [-0.008, 1.533, 10.346], [-3.076, 4.605, 10.36], [3.093, 4.621, 10.365], [3.07, 7.68, 10.446], [-1.5, 4.666, 11.402], [1.49, 10.846, 11.366], [-1.562, 7.708, 11.433], [1.557, 1.552, 11.414], [1.539, 4.554, 11.4], [-1.525, 10.726, 11.499], [1.487, 7.61, 11.571], [-1.509, 1.492, 11.543], [0.992, 9.407, 13.092], [-1.767, 6.149, 13.189], [-1.054, 3.213, 13.155], [1.069, 5.871, 13.248], [-4.545, 6.17, 13.179], [5.059, 6.072, 13.242], [-1.692, 9.142, 13.227], [1.58, 3.052, 13.159], [-3.12, 4.137, 13.817], [2.971, 7.685, 13.697], [0.554, 4.006, 15.656], [3.097, 5.18, 15.275], [1.84, 1.522, 15.62], [0.698, 9.93, 15.872], [-2.933, 5.217, 15.875], [-1.885, 8.946, 16.025], [-0.428, 6.626, 15.671], [5.59, 6.19, 16.055], [-1.815, 2.477, 15.969], [0.131, 8.183, 18.022], [1.448, 5.821, 17.599], [-1.062, 4.6, 17.928], [0.173, 2.094, 17.95], [3.838, 6.927, 18.13], [5.019, 4.482, 18.161], [2.531, 3.387, 18.028], [-2.388, 7.043, 18.007], [-4.805, 5.762, 18.01], [2.609, 9.463, 17.959], [1.956, 7.574, 20.133], [-0.47, 6.343, 20.134], [0.698, 3.873, 20.15], [-1.73, 2.654, 20.182], [5.681, 6.356, 20.306], [3.159, 5.116, 20.244], [-1.73, 8.802, 20.262], [1.948, 1.432, 20.232], [-2.941, 5.159, 20.172], [0.75, 10.059, 20.212], [0.127, 8.206, 22.34], [1.312, 5.73, 22.345], [-1.128, 4.48, 22.327], [0.071, 1.994, 22.488], [3.824, 6.961, 22.414], [5.045, 4.516, 22.439], [2.544, 3.26, 22.358], [-2.324, 6.956, 22.376], [-4.84, 5.71, 22.46], [2.586, 9.425, 22.302]]}}], "notes_on_the_results": {"notes": ["a negative interface energy may mean that the two crystals gain by reacting, or may come from where a free chemical potential was put in its range. The barrier is that of the arrangements found, and another search could give a different one", "the search could add or remove atoms at the chemical potentials given, as if from a reservoir, and the interface energy includes what that gained; had the two crystals been their only source, with pure elements left over, the same cells would give 0.02 J/m², or less if those elements reacted in turn"]}, "run_times": ["structure search with the learned potential PET-MAD, 2 runs (113 to 235 atoms): 567 to 614 s each on 16 vCPUs (AMD EPYC, Intel Xeon).", "r²SCAN relaxation in our DFT code, 2 runs (113 to 235 atoms): 60 to 293 s each on 16 vCPUs (AMD EPYC).", "r²SCAN single point in our DFT code (113 atoms): 148 s on 16 vCPUs (AMD EPYC).", "r²SCAN single point in our DFT code (235 atoms): 471 s on 16 vCPUs (AMD EPYC)."]}